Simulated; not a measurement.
{"formula": "InGa4", "space_group": "Fmmm", "property": "optical response and colour of a metal", "method": {"name": "r²SCAN", "program": "dft", "known_error": "In our tests on 21 metals, its reflectance near 633 nm missed the measured one by 4 percentage points in the median, but by 19 to 28 in copper, TiN and AuAl₂, and in an earlier test by 38 in VN."}, "notes": ["The spectrum is that of independent particles, without local fields or spin–orbit coupling. The free electrons' damping isn't calculated, but taken as 0.1 eV. The transitions between bands are smeared by 0.1 eV, and their lifetimes, which would smooth peaks and dips, are left out.", "A reflectance is a flat surface's at normal incidence, and the colour is that of its mirror reflection in daylight. They and ε are means over polarisations. The film is free-standing and has that mean ε, and the sunlight is AM1.5G. The sphere is far smaller than the wavelength, and a value for a range is a mean over photon energy.", "The lowest plasmon is taken as the first energy at which ε₁ rises through zero with an ε₂ under 2, or under 5 if that zero is sharp. The strongest peak of energy loss can lie far higher. Over 8 eV ε₁ often grazes zero, so the plasmon can be many eV wide, and another zero could have counted. Its energy hasn't been tested against measurement."], "structure": {"cell": {"a": 4.105, "b": 4.836, "c": 19.809}, "sites": [["In", "4a", 0, 0, 0], ["Ga", "8i", 0, 0, 0.2036], ["Ga", "8i", 0, 0, 0.3874]], "relaxed_in": "r²SCAN", "starting_structure": "a calculated one from the Alexandria database"}, "values": {"unscreened_plasma_energy_of_free_electrons_eV": 10.79, "least_unscreened_plasma_energy_over_polarisations_eV": 10.31, "polarisation_of_plasmon_and_onset": "none, as they are those of the mean ε", "lowest_plasmon_eV": 12.95, "interband_onset_eV": null, "reflectance_percent": {"450 nm": 92, "550 nm": 91, "633 nm": 90, "650 nm": 91}, "permittivity_at_633_nm": {"ε1": -53, "ε2": 22}, "interband_ε2": {"0.5 eV": 153, "0.75 eV": 69, "1 eV": 58, "1.25 eV": 57, "1.5 eV": 45, "2 eV": 19, "3 eV": 4.9, "5 eV": 1.0}, "plasmonic_quality_−ε1/ε2_at_633_nm": 2.4, "colour_CIELAB": {"L*": 97, "a*": 0, "b*": 0, "C*": 0}, "sunlight_absorbed_by_an_opaque_piece_percent": 9, "daylight_through_a_10_nm_film_percent": 9, "width_of_hyperbolic_range_eV": 0.0, "absorption_of_a_small_sphere_in_water_um2_per_um3": {"400 to 700 nm": 2.4, "700 to 1350 nm": 0.79}, "mean_interband_ε2_from_800_to_2500_nm": 69}, "ground_state": {"method": "r²SCAN", "program": "dft", "energy_above_hull_meV_per_atom": 125, "magnetic_order": "none"}, "notes_on_the_results": {"notes": ["The free electrons' plasma energy is 10.79 eV (11.1 along a, 10.9 along b and 10.3 along c). With the transitions between bands, the lowest plasmon lies at 12.95 eV, where the mean ε₁ rises through zero and ε₂, with the free electrons' part, is 0.06.", "The mean ε₂ of the transitions between bands is already over 1 at 0.3 eV, the lowest energy that is looked at, so no onset is given. A clear window, in which it stays under 1 just above the plasmon, is looked for only where the plasmon lies under 5 eV.", "The absorption of a small sphere of it in water has no strong, clear peak between 0.5 and 5 eV, but rises to 28 μm² per μm³ by 5 eV. The sphere's plasmon needs ε₁ near −3.5 and a small ε₂.", "The remaining notes are on the crystal's structure and ground state.", "Another structure of this formula, one from Alexandria in space group Fmmm too but with its atoms arranged differently, lies 72 meV per atom below the crystal."]}, "run_times": {"this_property": ["r²SCAN single point with independent-particle optics (5 atoms, 585 k-points, 65 bands, k·p interpolation between the k-points): 97 s on 4 vCPUs (AMD EPYC)."]}}